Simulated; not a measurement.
{"formula": "CoRhSb2", "space_group": "Pmma", "property": "altermagnetism and spin splitting", "method": {"name": "r²SCAN", "program": "dft", "known_error": "Its classing of a given order agreed with a second analysis for all 137 antiferromagnets in our tests, so it is as sure as the calculated order and structure."}, "notes": ["The values leave out spin–orbit coupling.", "The remaining notes are on the crystal's structure and ground state.", "r²SCAN puts the magnetic metals Cr, Fe and Co too low in energy beside many of their compounds, so one that has been made can seem unstable, most of all where that element is among its competing phases.", "r²SCAN can give a metal moments that are too large, or that the real one lacks, and can choose the wrong order."], "structure": {"cell": {"a": 5.419, "b": 3.924, "c": 6.809}, "sites": [["Co", "2a", 0, 0, 0], ["Rh", "2d", 0, 0.5, 0.5], ["Sb", "2e", 0.25, 0, 0.3227], ["Sb", "2f", 0.25, 0.5, 0.8426]], "relaxed_in": "r²SCAN", "starting_structure": "a calculated one from the Open Quantum Materials Database"}, "values": {"is_altermagnet": false, "largest_spin_moment_within_a_sphere_μB": 0.96, "best_other_order_less_best_altermagnet_meV_per_magnetic_atom": -14}, "ground_state": {"method": "r²SCAN", "program": "dft", "energy_above_hull_meV_per_atom": 126, "magnetic_order": "antiferromagnetic"}, "notes_on_the_results": {"notes": ["In the calculated order, spins are opposed in all of the Co–Co pairs at 2.71 Å and in all at 3.92 Å. The real crystal's pattern can be another.", "It isn't an altermagnet, since a translation takes one spin's atoms to the other's, which makes the two spins' bands the same at every k-point. Of the orders that were searched, the best altermagnet lies 14 meV per Co higher. That compares the best order of each sort on the structure and k-points of the search's rougher runs, and so leaves out what each gains by relaxing.", "The remaining notes are on the crystal's structure and ground state.", "The crystal's relaxation began in space group Pmc2_1 with 8 atoms in the primitive cell, and ended within 0.03 Å of the higher symmetry of space group Pmma."]}}